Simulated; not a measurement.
{"fragment": "I", "formula": "I", "covered_by": "CH2CHCHCH2*, 2 in the cell, or 2.0 a nm²", "face": "Ru(0001)", "about": "Part of a network of reactions for the thermal atomic layer deposition of Ru on itself. The slab was cut from the crystal at rev-vdW-DF2's lattice (a = 2.711, c = 4.276 Å), and is 6.4 Å thick, with its lowest 50% of atoms held. In rev-vdW-DF2's tests of this slab with Cl, CO and an adatom, a finer k-mesh than the energies' moved an energy of adsorption by up to 0.01 eV (0.5%), a wider cell (where the site was the same) by 0.01 eV (0.6%), and more held layers by 0.07 eV (3.3%), where the percentages are of those energies' mean size.", "method": "Plane-wave PAW DFT in our DFT code. rev-vdW-DF2 made the structures and vibrations, from starts that learned potentials proposed, and r²SCAN+rVV10, optB88-vdW and RPBE are single points on those structures. optB88-vdW is close kin to rev-vdW-DF2, so their agreement shows little. RPBE has no dispersion, so it binds large fragments too weakly, to the slab and to each other. A star marks what is adsorbed. Energies are electronic, with no zero-point energy unless they say so. PET-MAD ran with D3 dispersion. The slab is Ru64, with its lowest 32 atoms held, in a cell of 1.02 nm² by 22.5 Å, with a dipole correction. Its k-mesh is 2×2 shifted for structures and 3×3 shifted for energies, which are extrapolated from a Gaussian smearing of 0.2 eV. Each energy had a search for lower electronic states. rev-vdW-DF2's also tested for a magnet, and the other methods have spin only where it found one. In a bond or a structure the slab's atoms are marked (s) and the layer's (l), and z is from the slab's highest atom under the layer alone. Atoms count as bonded within 1.22 times the sum of their covalent radii plus 0.1 Å, and hollows of different stacking aren't told apart. Wavenumbers are with the slab held still, so by the reduced mass the stretch of a bond to one of its atoms is too low, by up to about half where that atom is much the lighter. The layer is held still too, so the stretch of a heavy atom's bond to one of its light atoms can be several times too low. The layer's copies are spectators, and whatever the equation names is added to them. Every structure has that same count, which stay whole on the slab but are arranged anew, and its energy is taken against the layer alone, as its own search arranged it, which needn't be the lowest way. What is added can squeeze the spectators into the rest of a small cell, which can cost more than on a wide face at this coverage. Only a metal atom that is added, bare or in a complex, may bond to spectators, and not if one of its ligands is their like. Any other bond to one counts as another species, and so as another step. Whether such a layer would form, or last at a process's temperature, isn't tested here.", "the_layer_alone_in_rev-vdW-DF2": {"copies_by_their_bonds": {"C to 1 Ru (×2); C to 2 Ru; C to 3 Ru": 2}}, "known_errors": ["Against 9 binding energies of H, O and small molecules on Ru, Rh and Ir, derived from measurements, the mean absolute error was 0.33 eV (29% of the mean size) in rev-vdW-DF2, 0.49 (43%) in r²SCAN+rVV10, 0.33 (29%) in optB88-vdW and 0.29 (25%) in RPBE. In rev-vdW-DF2, all of them were too strong. RPBE's error is mostly that of NH₃ and two alkanes, which it binds too weakly or not at all. In rev-vdW-DF2, 7 differences between them of over 0.2 eV (0.61 on average) were 25% off, and 100% had the right sign. So rev-vdW-DF2 missed our pass mark (0.2 eV and 25%, with differences under 50% off and 85% right in sign). Trends between faces are barely tested. No measured case had a halogen, a precursor or a large ligand, or was on Mo or a compound.", "That check is of clean faces. Among spectators only two values were checked, water's binding among O on Ru and CO's barrier to burning among O on Rh (with 0.44 of a layer, against the measured 0.5), and the mean absolute error was 0.18 eV (20% of the mean size) in rev-vdW-DF2, 0.33 (37%) in r²SCAN+rVV10, 0.18 (21%) in optB88-vdW and 0.27 (30%) in RPBE. These are too few for a pass.", "A lower arrangement may exist. A fragment that is no step's reactant has seldom had such a start.", "Of 161 random states and tops on covered faces, a search twice as long from another seed found one lower by over 0.1 eV for 29 (18%), by 1.12 eV at most, and only a higher one for 25. It found one for 1 of the 2 that had none.", "In 14 random cases with no spin in the narrower cells, VASP's r²SCAN+rVV10 gave the saddles' heights over their two ends within 0.008 eV of this program's on average (1.0% of their mean size), and 0.04 eV at worst."], "search": "The learned potential PET-MAD relaxed 72 starts, and then 32 changes to the lowest. Another learned potential relaxed the lowest again. DFT relaxed 4 of the proposed structures.", "reaction": "I(g) → I*", "its_energy_eV": {"covered": {"rev-vdW-DF2": -3.68, "r²SCAN+rVV10": -3.87, "optB88-vdW": -3.67, "RPBE": -2.9, "range": "0.97 eV, 27% of their mean size (0.20 eV without RPBE)", "signs": "agree"}, "clean": {"rev-vdW-DF2": -3.7, "r²SCAN+rVV10": -3.9, "optB88-vdW": -3.61, "RPBE": -2.98}}, "rise_from_the_clean_face_eV": {"rev-vdW-DF2": 0.02, "r²SCAN+rVV10": 0.03, "optB88-vdW": -0.07, "RPBE": 0.08, "range": "0.15 eV, of values near zero (0.10 eV without RPBE)", "signs": "differ, but only by RPBE's"}, "in_rev-vdW-DF2": {"bonded": "I to 3 Ru", "bonded_on_the_clean_face": "I to 3 Ru", "bonds_to_the_slab_Å": {"I1–Ru(s)": [2.75, 2.77, 2.79]}, "bader_charge_e": -0.23, "work_function_eV": {"the_layer_alone": 3.98, "with_it": 3.95}, "wavenumbers_cm-1": "60 65 119", "to_the_nearest_spectators_Å": ["I1–H(l) 3.33", "I1–H(l) 3.46"], "structure_Å": "I1 0.00 0.00 2.23; Ru(s) -1.31 -0.78 -0.06; Ru(s) 0.03 1.55 -0.06; Ru(s) 1.38 -0.80 -0.05; H(l) 2.47 2.23 2.30; H(l) -3.25 1.19 2.19"}, "run_times": ["a search for a fragment's layers with the learned potential PET-MAD (124 atoms): 1,649 s on 16 vCPUs (AMD EPYC).", "anneals by molecular dynamics, and relaxations with a learned potential, and not DFT (84 atoms): 85 s on one shared H100.", "relaxations with a learned potential, and not DFT, 2 runs (84 to 85 atoms): 1 to 2 s each on one shared H100.", "rev-vdW-DF2 relaxation of a slab in our DFT code, 8 runs (84 to 85 atoms): 66 to 155 s each on 16 vCPUs (AMD EPYC, Intel Xeon).", "rev-vdW-DF2 single point on a slab in our DFT code, with a search for lower electronic states, 4 runs (84 to 85 atoms): 41 to 842 s each on 16 vCPUs (AMD EPYC, Intel Xeon).", "a search for a fragment's poses with the learned potential PET-MAD (65 atoms): 50 s on 16 vCPUs (AMD EPYC).", "a search for a fragment's poses among spectators with the learned potential PET-MAD (85 atoms): 204 s on 16 vCPUs (Intel Xeon).", "r²SCAN+rVV10 single point on a slab in our DFT code, with a search for lower electronic states, 2 runs (84 to 85 atoms): 284 to 309 s each on 16 vCPUs (Intel Xeon).", "optB88-vdW single point on a slab in our DFT code, with a search for lower electronic states, 2 runs (84 to 85 atoms): 76 to 99 s each on 16 vCPUs (AMD EPYC, Intel Xeon).", "RPBE single point on a slab in our DFT code, with a search for lower electronic states, 2 runs (84 to 85 atoms): 71 to 188 s each on 16 vCPUs (Intel Xeon).", "rev-vdW-DF2 force constants of an adsorbate by finite differences in our DFT code (85 atoms): 163 s on 16 vCPUs (Intel Xeon)."]}